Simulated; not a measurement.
{"formula": "Hf0.75Ti2.25Ni20B6", "space_group": "Fm-3m", "property": "random alloy", "of": {"alloy": "(Hf1-xTix)3Ni20B6", "x": 0.75}, "method": {"name": "r²SCAN on a special quasirandom cell of 116 atoms, at 0 K and without the entropy of mixing", "program": "The DFT code, and icet 4.0 for the arrangement", "known_error": "We have no test on such alloys, and in our tests on eight alloys of two metals, the mixing energy missed the measured or fitted one by 17 meV per atom on average, and by 48 in Cu–Au."}, "notes": ["In our tests two codes' mixing energies differed by up to 1.3 meV per atom, which here would be 0.07 eV in the interaction parameter.", "Neither end member was found to have moments, and the cell was calculated without spin.", "The cell holds only 3 Hf atoms, so it is a rough stand-in for a random alloy.", "The distances are means over each shared site's 4 or 18 nearest atoms.", "Hf could take 2 kinds of site, and which it prefers wasn't sought."], "structure": {"cell": {"a": 10.465}, "sites": [[{"Hf": 0.25, "Ti": 0.75}, "4a", 0, 0, 0], [{"Hf": 0.25, "Ti": 0.75}, "8c", 0.25, 0.25, 0.25], ["Ni", "32f", 0.3837, 0.3837, 0.3837], ["Ni", "48h", 0, 0.1713, 0.1713], ["B", "24e", 0.2678, 0, 0]], "relaxed_in": "r²SCAN", "starting_structure": "one between the relaxed Hf3Ni20B6 and Ti3Ni20B6, both begun in the structure of Hf3Ni20B6, which is a calculated one from the Materials Project"}, "values": {"mixing_energy_meV_per_atom": 0.8, "interaction_parameter_eV_per_shared_site": 0.039, "formation_energy_eV_per_atom": -0.431, "density_g_per_cm3": 8.58, "volume_Å3_per_atom": 9.88, "volume_above_vegards_law_percent": 0.0, "mean_nearest_neighbour_distances_Å": {"Hf–Ni": 2.53, "Hf–B": 2.8, "Ti–Ni": 2.48, "Ti–B": 2.8}}, "ground_state": {"method": "r²SCAN", "program": "dft", "energy_above_hull_meV_per_atom": 1}, "notes_on_the_results": {"notes": ["The mixing energy takes the end members on the cell's own k-points, and would be 0.8 meV per atom with them on their usual meshes. In our tests on small cells of metals, the k-points left errors of up to 4 meV per atom in the mixing energy.", "The structure is the supercell's average, in Hf3Ni20B6's symmetry, and the atoms lie up to 0.07 Å from its sites. A learned potential took the relaxation's first steps, and DFT finished it.", "The formation energy is relative to ω-Ti (lower in r²SCAN than its usual form), hcp Hf, ferromagnetic fcc Ni and α-rhombohedral B."]}, "run_times": {"this_property": ["The learned potential PET-OMat, first guess at the structure, which DFT may not use, 2 runs (29 atoms): 7 to 12 s each on 4 vCPUs (AMD EPYC).", "r²SCAN single point, 6 runs (29 atoms): from 23 s (128 k-points, light settings) to 40 s (5×5×5 k-mesh, spin-polarised, light settings) on 4 vCPUs (AMD EPYC), summing to 3.3 min.", "r²SCAN single point, 7 runs: from 15 s (29 atoms, 7×7×7 k-mesh) to 76 s (58 atoms, 64 k-points, spin-polarised, light settings) on 16 vCPUs (AMD EPYC), summing to 5.1 min.", "r²SCAN relaxation, 2 runs (29 atoms, 5×5×5 k-mesh, spin-polarised, 5 steps): 24 to 30 s each on 16 vCPUs (AMD EPYC).", "r²SCAN single point with band energies (29 atoms, 6×6×6 k-mesh, bands at 47 k-points): 23 s on 16 vCPUs (AMD EPYC).", "r²SCAN single point with density of states (29 atoms, 4×4×4 k-mesh, 8×8×8 k-mesh for the density of states): 14 s on 16 vCPUs (AMD EPYC).", "r²SCAN+SOC single point with density of states (29 atoms, 4×4×4 k-mesh, 8×8×8 k-mesh for the density of states): 41 s on 16 vCPUs (AMD EPYC).", "r²SCAN single point, 6 runs (29 atoms): from 12 s (5×5×5 k-mesh, light settings) to 25 s (5×5×5 k-mesh, spin-polarised, light settings) on 4 vCPUs (AMD EPYC), summing to 1.9 min.", "r²SCAN single point, 9 runs: from 10 s (29 atoms, 7×7×7 k-mesh) to 11 min (116 atoms, 100 k-points) on 16 vCPUs (AMD EPYC), summing to 16 min.", "r²SCAN relaxation, 3 runs: from 19 s (29 atoms, 5×5×5 k-mesh, spin-polarised, 5 steps) to 7.7 min (116 atoms, 45 k-points, 4 steps) on 16 vCPUs (AMD EPYC), summing to 8.3 min.", "r²SCAN single point with band energies (29 atoms, 6×6×6 k-mesh, bands at 47 k-points): 16 s on 16 vCPUs (AMD EPYC).", "The learned potential PET-MAD, relaxations of the shaken end members, with the choice of their supercell (116 atoms): 51 s on 4 vCPUs (AMD EPYC).", "icet and the learned potential PET-MAD, search for a special quasirandom structure, and its relaxation to start DFT from (116 atoms): 42 s on 4 vCPUs (AMD EPYC).", "Together these used 8.9 vCPU-hours.", "Of these, the runs added for a random alloy's supercell (methods run: a learned potential, r²SCAN) used 8.6 vCPU-hours.", "A calculation may also rest on runs that weren't added for it.", "Its runs, timed or not, include those on its pure end members."]}}